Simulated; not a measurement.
{"formula": "La2Pd4GaGe3", "space_group": "P-4m2", "property": "Bader charges", "method": {"name": "r²SCAN, with Bader's analysis of the density", "program": "our DFT code", "known_error": "In our tests on over 100 crystals, our DFT code's and VASP's mean charges of an element differed by 0.01 e in the median, and by about 0.3 e at most, in perchlorates, where our DFT code's match a calculation with all the electrons."}, "notes": ["Sites are numbered by element in the order of the structure's list, and are given only where an element's atoms differ by 0.05 e or more.", "A Bader charge is not an oxidation state: in a salt it's usually smaller, and in an alloy it also counts how the atoms share the space.", "Our own script averages the atoms' charges, and gives any maximum of the density on a bond between two like atoms of a non-metal or metalloid to those atoms.", "Electrons between the atoms, as in an electride, count as an atom's unless the density has a maximum there."], "structure": {"cell": {"a": 4.374, "c": 10.17}, "sites": [["La", "2g", 0, 0.5, 0.2517], ["Pd", "1a", 0, 0, 0], ["Pd", "1b", 0.5, 0.5, 0], ["Pd", "2g", 0, 0.5, 0.6271], ["Ga", "1c", 0.5, 0.5, 0.5], ["Ge", "1d", 0, 0, 0.5], ["Ge", "2g", 0, 0.5, 0.8722]], "relaxed_in": "r²SCAN", "starting_structure": "a calculated one from the Alexandria database"}, "values": {"mean_charges_e": {"La": 1.61, "Pd": -0.78, "Ga": 0.21, "Ge": -0.1}, "charges_of_unlike_sites_e": {"Pd1": -0.61, "Pd2": -0.61, "Pd3": -0.95}, "mean_basin_volumes_Å3": {"La": 21.7, "Pd": 20.4, "Ga": 15.7, "Ge": 17.9}}, "ground_state": {"method": "r²SCAN", "program": "our DFT code", "energy_above_hull_meV_per_atom": 0, "magnetic_order": "none"}, "run_times": {"this_property": ["Our DFT code, r²SCAN single point with Bader charges (10 atoms, 432 k-points): 46 s on 4 vCPUs (AMD EPYC)."]}}